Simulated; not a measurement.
{"formula": "CaGe3S4", "space_group": "Pm", "property": "orbital make-up of the electronic states", "method": {"name": "r²SCAN+rVV10, with Löwdin's projections of the states", "program": "our DFT code", "known_error": "In our tests on 61 crystals, our DFT code and VASP agreed within 0.05 eV on a centre and 1 point on a share nine times in ten, but another choice of orbitals often changes a share by 10 to 60% of itself, and typically moves a centre by 0.1 eV, or by 0.3 for an early metal's d and 0.7 for a metal's p."}, "notes": ["Our DFT code projects the states on free atoms' orbitals, made orthogonal by Löwdin's method, and our own script averages over energy, so counts and shares are approximate.", "A shell's centre is the mean energy of the middle 80% of its filled states, over all its element's atoms, and its marks are the means around their 10% and 90% points. Its count includes its share of the bonds, so a formally empty shell has one too.", "Energies are from the valence-band top, and states are counted down to −17 eV. A shell may have gaps between its marks, so its centre is a mean and needn't be a level. Weight in a distant band can pull a mark far out, and the centre too.", "The shares of the highest filled and the lowest empty state are means over any states that are degenerate with them. Those within 0.3 eV can differ, since a flatter band nearby can outweigh that state.", "The rest of the states lies in shells that aren't named, such as most elements' outer s, or in no orbital, as between the atoms. Most metals' empty p shells aren't projected on, so their neighbours' counts and shares take in part of that weight.", "The empty d shell of Ca is projected on for the shares, and not for the counts.", "The d shell of Ca is wide enough to take in part of the neighbours' states, so its weight in the filled states can be too high."], "caution": "The crystal's structure or ground state is in some doubt; see the notes after the results.", "structure": {"cell": {"a": 4.12, "b": 3.748, "c": 10.706, "beta": 92.09}, "sites": [["Ca", "1a", 0, 0, 0], ["Ge", "1a", 0.189, 0, 0.5147], ["Ge", "1b", 0.5257, 0.5, 0.7244], ["Ge", "1b", 0.7455, 0.5, 0.2347], ["S", "1a", 0.3738, 0, 0.237], ["S", "1a", 0.9108, 0, 0.7269], ["S", "1b", 0.4906, 0.5, 0.9437], ["S", "1b", 0.8341, 0.5, 0.4525]], "relaxed_in": "r²SCAN+rVV10", "starting_structure": "a calculated one from the Open Quantum Materials Database"}, "values": {"filled_shells": {"Ge 4s": {"electrons_per_atom": 1.8, "centre_eV": -7.16, "lower_mark_eV": -12.5, "upper_mark_eV": -1.2}, "Ge 4p": {"electrons_per_atom": 2.0, "centre_eV": null, "lower_mark_eV": null, "upper_mark_eV": -1.4}, "S 3p": {"electrons_per_atom": 4.7, "centre_eV": -3.42, "lower_mark_eV": -6.9, "upper_mark_eV": -1.4}}, "shares_within_0.3_eV_of_the_valence_band_top_percent": {"S 3p": 54, "Ge 4s": 26, "Ge 4p": 15, "Ca 3d": 2, "the rest": 4}, "shares_within_0.3_eV_of_the_conduction_band_bottom_percent": {"Ge 4p": 58, "S 3p": 13, "Ge 4s": 11, "Ca 3d": 1, "the rest": 17}, "shares_of_the_highest_filled_state_percent": {"S 3p": 49, "Ge 4s": 33, "Ge 4p": 11, "Ca 3d": 2, "the rest": 5}, "shares_of_the_lowest_empty_state_percent": {"Ge 4p": 65, "S 3p": 9, "Ge 4s": 8, "Ca 3d": 1, "the rest": 17}}, "ground_state": {"method": "r²SCAN+rVV10", "program": "our DFT code", "energy_above_hull_meV_per_atom": 72, "magnetic_order": "none"}, "notes_on_the_results": {"notes": ["Part of Ge 4p lies far down, among the s bands, which pull its lower mark down to −13.4 eV, and can pull its centre too, which comes out at −4.88 eV, so neither is given as a value.", "The remaining notes are on the crystal's structure and ground state.", "The crystal's relaxation moved far from the starting structure.", "The crystal's strongest bonds, judged by their lengths, formed layers before its relaxation, and now form a three-dimensional network.", "At its size, the gap in r²SCAN+rVV10 is typically 20 to 40% too narrow, by our tests, and can be under half the real one."]}, "run_times": {"this_property": ["Our DFT code, r²SCAN+rVV10 single point with density of states, 2 runs (8 atoms, 126 k-points, 1,260-point k-mesh for the density of states): 21 to 30 s each on 16 vCPUs (AMD EPYC).", "Of these, the runs added for the analysis of the shells (methods run: r²SCAN+rVV10) used 5.6 vCPU-minutes.", "Of these, the runs added for the analysis of the band edges (methods run: r²SCAN+rVV10) used 8.0 vCPU-minutes.", "A calculation may also rest on runs that weren't added for it."]}}